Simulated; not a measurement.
{"formula": "Ca4PdAg2", "space_group": "R-3m", "property": "electric field gradients and quadrupole couplings", "method": {"name": "r²SCAN", "program": "our DFT code", "known_error": "In our tests on 74 crystals, 83 quadrupole couplings of various elements lay typically 10% from the measured ones, and within 25% four times in five, though small ones can be far off."}, "notes": ["The gradients are for atoms at rest. Vzz is the tensor's principal value of largest size. A coupling is the size of eQVzz/h, for the isotope's tabulated quadrupole moment Q (Stone, IAEA, INDC(NDS)-0833, 2021). A site's number counts its element's sites in the structure's order.", "The gradient at Pd is what is left of large parts that cancel. In our repeats of gradients over 0.3 × 10²¹ V/m² that passed our other checks, our DFT code's and VASP's sizes differed by over a quarter at 3 of 36 sites of Pd and 12 of 55 of Pt."], "caution": "Some of these results are doubtful; see the notes after them.", "values": {"sites": {"Ca1": {"Vzz_1e21_V_per_m2": -1.64, "asymmetry": 0.0, "Vzz_axis": "along c (along its bonds to Ag and Pd)", "isotope": "43Ca", "quadrupole_coupling_size_MHz": 1.62, "highest_NQR_line_MHz": 0.346}, "Ca2": {"Vzz_1e21_V_per_m2": 1.7, "asymmetry": 0.0, "Vzz_axis": "along c (towards a neighbouring Ag)", "isotope": "43Ca", "quadrupole_coupling_size_MHz": 1.68, "highest_NQR_line_MHz": 0.36}, "Pd": {"Vzz_1e21_V_per_m2": -0.4, "asymmetry": 0.0, "isotope": "105Pd", "quadrupole_coupling_size_MHz": 6.31, "highest_NQR_line_MHz": 1.89}, "Ag": {"Vzz_1e21_V_per_m2": -1.75, "asymmetry": 0.0}}}, "structure": {"cell": {"a": 5.112, "c": 25.302}, "sites": [["Ca", "6c", 0, 0, 0.1228], ["Ca", "6c", 0, 0, 0.3726], ["Pd", "3a", 0, 0, 0], ["Ag", "6c", 0, 0, 0.2507]], "relaxed_in": "r²SCAN", "starting_structure": "a calculated one from the Alexandria database"}, "ground_state": {"method": "r²SCAN", "program": "our DFT code", "energy_above_hull_meV_per_atom": 75, "magnetic_order": "none"}, "notes_on_the_results": {"notes": ["At Pd and Ag, a coarser mesh of k-points may change the gradient by up to a quarter, or by 0.04 × 10²¹ V/m² where it is small."]}, "run_times": {"this_property": ["Our DFT code, r²SCAN single point with electric field gradients, 2 runs (7 atoms): 8 s (1,323 k-points) and 11 s (2,048 k-points) on 16 vCPUs (AMD EPYC)."]}}